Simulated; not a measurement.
{"material": "amorphous SiO₂/largely crystalline HfO₂ with an oxide layer of 50% Al and 50% Hg", "family": "dipole layers between amorphous silica and largely crystalline hafnia", "design": {"dopant": "Hg", "codopant": "Al", "share": 50}, "added_cations_1e14_per_cm2": {"Al": 3.63, "Hg": 3.63}, "method": "Learned potentials made this structure. NEP89 quenched the two films, and PET-MAD relaxed them, and then, with every mass set to 25 u, melted the middle of the stack at 5000 K, held it at 3200 K for 4.5 ps, cooled it to 1400 K in 9 ps and then to 100 K, and relaxed it. r²SCAN at 500 eV (PAW, Γ point, dipole correction) then relaxed it for up to 12 steps, towards 0.12 eV/Å. Atoms tagged 0 stayed where the potentials put them, and those tagged 2 moved as one body. The undoped stacks' and crystalline oxides' values were calculated beforehand in the DFT code, with the same PAW files. A threshold shift is the vacuum step of a blank, which is the same stack with a layer of HfO₂, less this stack's.", "check_against_measurements": "This method missed its check: for six elements, differences between mean shifts were 0.32 V off, where 0.25 was allowed and predicting no change gives 0.44. That supports a large change's direction, and not its size. The other quantities are unchecked. Measured with Al alone, in other stacks: +40 mV for each 10¹⁴/cm² (Suarez-Segovia et al., IEEE Electron Device Letters), and +0.12 V for 0.56 nm of its oxide (Zheng et al., IEEE Transactions on Electron Devices, 2022). No measured shift was compared for Hg.", "limits": "There is no silicon channel, gate metal or fixed charge, and the layer was put at the interface by hand. The potentials have no explicit long-range electrostatics. PET-MAD's energies favour large dipoles more than r²SCAN's do, so it probably exaggerates differences between layers. The slab's free faces can set its gap. The melt's height is fixed by an assumed volume for each oxide, which the added thickness mostly repeats.", "note": "This is one small glass. Its step scatters from glass to glass by 0.6 to 1.2 V, depending on the layer, so only the mean of many is a prediction. A state's shares are as the DFT code divides it among the atoms, and another division would give other shares.", "zero_of_the_shifts": "The blank only adds HfO₂ to HfO₂, which should shift nothing, yet its vacuum step lies 0.26 ± 0.05 V from that of the stack with no layer, for an unknown cause. So the zero of these shifts is unsure by about that much, and those from the blank were mostly more negative than the measured ones.", "threshold_shift_of_all_cells_V": {"mean": -0.323, "standard_error": 0.075, "cells": 103, "mean_from_the_stack_with_no_layer": -0.052}, "left_out_of_the_mean_because": "the gap was under 0.2 eV", "r2SCAN": {"vacuum_step_hafnia_less_silica_eV": -1.556, "slab_gap_eV": 0.028, "highest_filled_state_shares": {"O": 0.95, "Si": 0.0, "Hf": 0.04, "Hg": 0.01, "Al": 0.0}, "lowest_empty_state_shares": {"O": 0.78, "Si": 0.01, "Hf": 0.03, "Hg": 0.19, "Al": 0.0}, "threshold_shift_V": 0.133, "largest_force_left_eV_per_angstrom": 0.08, "dopants": {"Al": {"effective_coordination_number": 4.18, "oxygen_bond_angstrom": 1.784, "share_of_its_oxygens_on_Si": 0.4, "share_of_its_oxygens_on_Hf": 0.73}, "Hg": {"effective_coordination_number": 2.31, "oxygen_bond_angstrom": 2.15, "share_of_its_oxygens_on_Si": 0.38, "share_of_its_oxygens_on_Hf": 0.62}}, "Si_O_Si_bridges": 41, "oxygens_on_one_Si": 14, "O_O_bonds": 0}, "structure_from_the_learned_potentials": {"cell_angstrom": [10.5, 10.5, 29.0], "elements": "O O Si O O O O O O Si Si O Si Si Si O O O Si O O O Si O O O Si Si O O Si O O O Si O Si O O Si O O O O O Si O Si O Si Si O O Si Si Si O O O O O Si O O O O Si Si O O O O Hf Hf O Hf O O Hf O Hf O O Hf Hf O Hf O Hf O O O O O O Hf O O O O O Hf O Hf O O Hf Hf O O Hf O O O O O O O O O Hf O O O O Hf O O Hf Hf Hf O O Hf O Hf Hf O O O O O Hf O O O O O Hg Al O O O Al O O Hg Al O Hg Al Hg", "tags": "100001000111110101000100000111101001000111011101100111001001000100101010111212121111222121222211111122111121212122212122121122121111222222221122111111111111111111", "positions_angstrom": [[5.252, 4.392, 10.224], [2.27, 1.735, 8.457], [4.449, 5.534, 6.26], [8.019, 7.15, 5.267], [8.524, 3.012, 6.492], [10.322, 2.299, 11.012], [5.318, 6.712, 5.519], [0.569, 9.319, 8.707], [6.514, 10.289, 7.757], [2.699, 0.72, 9.673], [2.84, 7.354, 11.836], [5.821, 8.515, 9.787], [1.962, 5.032, 16.284], [3.48, 2.049, 12.243], [6.81, 8.898, 8.575], [3.826, 8.683, 16.807], [5.598, 1.404, 5.894], [8.328, 9.053, 9.189], [6.651, 0.181, 6.159], [6.735, 7.722, 7.465], [9.37, 0.597, 7.911], [4.502, 1.609, 13.359], [8.494, 4.187, 7.604], [1.124, 5.967, 8.383], [9.398, 8.479, 6.958], [2.342, 7.92, 7.236], [1.857, 1.486, 6.869], [9.665, 3.596, 10.277], [3.702, 1.469, 10.703], [10.125, 8.04, 13.339], [4.208, 7.102, 16.856], [7.057, 4.287, 8.304], [3.971, 6.157, 11.693], [2.818, 5.676, 6.166], [5.484, 4.293, 8.649], [2.734, 3.637, 16.378], [4.62, 2.615, 6.392], [8.17, 0.663, 5.722], [8.886, 5.684, 7.188], [5.198, 8.868, 11.246], [1.915, 1.811, 12.63], [5.614, 10.314, 11.771], [1.88, 10.378, 6.638], [3.595, 8.649, 11.239], [10.362, 0.197, 12.709], [1.344, 5.636, 9.938], [4.791, 5.529, 7.855], [0.716, 1.153, 11.76], [7.206, 2.402, 14.399], [1.972, 9.331, 7.871], [1.638, 6.504, 6.916], [0.081, 4.898, 10.596], [3.702, 3.656, 12.196], [3.881, 4.7, 11.017], [9.27, 1.555, 6.588], [6.573, 7.714, 5.845], [1.635, 6.961, 10.814], [0.367, 1.914, 6.31], [4.869, 4.063, 5.66], [8.171, 3.781, 10.853], [4.868, 2.918, 7.994], [9.285, 6.987, 6.306], [3.149, 9.836, 8.863], [5.734, 7.262, 16.219], [9.59, 3.572, 8.632], [6.321, 9.27, 5.372], [9.439, 9.51, 13.371], [9.541, 9.507, 8.214], [1.422, 0.318, 10.581], [3.066, 2.214, 6.072], [2.638, 4.655, 9.99], [0.346, 6.641, 5.914], [5.031, 4.693, 19.519], [8.237, 4.36, 19.519], [10.398, 0.524, 20.02], [3.167, 0.788, 22.196], [3.14, 8.502, 19.675], [8.417, 9.879, 21.717], [4.714, 9.769, 19.683], [6.665, 7.474, 23.73], [10.251, 1.864, 18.649], [6.492, 4.677, 17.832], [0.024, 6.043, 19.958], [6.362, 1.902, 18.487], [10.166, 6.035, 22.207], [3.163, 4.661, 23.681], [8.42, 3.37, 23.303], [5.841, 10.162, 14.838], [4.918, 8.622, 23.301], [7.91, 8.38, 17.063], [1.418, 7.151, 21.915], [4.915, 1.906, 21.91], [4.917, 7.153, 21.912], [3.164, 9.912, 23.664], [6.594, 3.339, 20.036], [6.845, 6.726, 18.009], [10.049, 0.812, 16.932], [9.152, 9.835, 14.929], [5.798, 8.045, 12.602], [7.3, 0.499, 17.265], [10.165, 7.473, 23.73], [3.167, 6.034, 22.207], [3.128, 0.563, 20.14], [1.346, 4.532, 19.64], [4.437, 2.921, 18.759], [10.062, 3.484, 19.913], [6.666, 6.038, 22.204], [3.22, 1.97, 17.478], [10.17, 2.221, 23.724], [1.006, 5.281, 15.023], [8.417, 8.625, 23.302], [1.979, 0.172, 17.853], [8.422, 4.63, 21.724], [1.421, 1.905, 21.905], [1.412, 9.877, 21.717], [6.367, 0.652, 20.037], [6.669, 9.917, 23.673], [5.237, 2.308, 16.308], [4.922, 9.878, 21.718], [10.171, 4.663, 23.681], [1.571, 9.648, 19.611], [3.167, 2.218, 23.73], [6.69, 5.976, 20.033], [4.826, 0.38, 17.94], [4.912, 4.627, 21.724], [4.916, 3.37, 23.305], [5.978, 8.522, 18.693], [6.667, 4.664, 23.675], [0.888, 7.285, 14.653], [6.159, 9.492, 16.857], [9.756, 9.182, 16.724], [3.144, 5.311, 20.104], [8.415, 7.154, 21.913], [10.169, 0.786, 22.197], [6.667, 2.224, 23.726], [1.417, 8.621, 23.301], [6.667, 0.788, 22.198], [3.169, 7.471, 23.733], [10.166, 9.915, 23.672], [8.418, 1.905, 21.91], [4.591, 6.307, 18.199], [1.589, 2.749, 18.559], [1.419, 3.37, 23.303], [1.417, 4.626, 21.722], [3.276, 0.754, 15.711], [8.023, 9.625, 12.673], [8.713, 5.943, 18.208], [1.176, 5.418, 17.72], [8.661, 1.678, 15.626], [10.351, 6.695, 18.179], [8.365, 2.669, 18.281], [2.432, 7.476, 13.358], [0.206, 8.479, 18.532], [4.834, 1.174, 14.974], [1.218, 9.056, 15.63], [10.21, 7.22, 16.379], [5.732, 6.191, 13.74], [2.549, 9.827, 16.391], [3.028, 6.315, 16.063], [7.723, 3.033, 12.613], [6.41, 9.689, 13.211], [5.742, 4.2, 15.404]]}, "structure_after_r2SCAN": {"cell_angstrom": [10.5, 10.5, 29.0], "elements": "O O Si O O O O O O Si Si O Si Si Si O O O Si O O O Si O O O Si Si O O Si O O O Si O Si O O Si O O O O O Si O Si O Si Si O O Si Si Si O O O O O Si O O O O Si Si O O O O Hf Hf O Hf O O Hf O Hf O O Hf Hf O Hf O Hf O O O O O O Hf O O O O O Hf O Hf O O Hf Hf O O Hf O O O O O O O O O Hf O O O O Hf O O Hf Hf Hf O O Hf O Hf Hf O O O O O Hf O O O O O Hg Al O O O Al O O Hg Al O Hg Al Hg", "tags": "100001000111110101000100000111101001000111011101100111001001000100101010111212121111222121222211111122111121212122212122121122121111222222221122111111111111111111", "positions_angstrom": [[5.28, 4.444, 10.225], [2.27, 1.735, 8.457], [4.449, 5.534, 6.26], [8.019, 7.15, 5.267], [8.524, 3.012, 6.492], [10.351, 2.356, 11.017], [5.318, 6.712, 5.519], [0.569, 9.319, 8.707], [6.514, 10.289, 7.757], [2.716, 0.73, 9.667], [2.88, 7.42, 11.819], [5.83, 8.514, 9.796], [2.133, 5.262, 16.328], [3.543, 2.114, 12.207], [6.81, 8.898, 8.575], [3.965, 8.924, 16.817], [5.598, 1.404, 5.894], [8.326, 9.052, 9.194], [6.651, 0.181, 6.159], [6.735, 7.722, 7.465], [9.37, 0.597, 7.911], [4.572, 1.633, 13.318], [8.494, 4.187, 7.604], [1.124, 5.967, 8.383], [9.398, 8.479, 6.958], [2.342, 7.92, 7.236], [1.857, 1.486, 6.869], [9.698, 3.642, 10.263], [3.732, 1.503, 10.681], [10.115, 8.194, 13.443], [4.365, 7.351, 16.877], [7.057, 4.287, 8.304], [4.017, 6.225, 11.719], [2.818, 5.676, 6.166], [5.484, 4.293, 8.649], [2.913, 3.877, 16.433], [4.62, 2.615, 6.392], [8.17, 0.663, 5.722], [8.886, 5.684, 7.188], [5.243, 8.939, 11.237], [1.976, 1.92, 12.606], [5.682, 10.399, 11.702], [1.88, 10.378, 6.638], [3.643, 8.731, 11.273], [10.446, 0.325, 12.773], [1.37, 5.677, 9.938], [4.791, 5.529, 7.855], [0.773, 1.24, 11.757], [7.34, 2.638, 14.472], [1.972, 9.331, 7.871], [1.638, 6.504, 6.916], [0.101, 4.949, 10.602], [3.8, 3.716, 12.219], [3.926, 4.766, 11.034], [9.27, 1.555, 6.588], [6.573, 7.714, 5.845], [1.686, 7.017, 10.794], [0.367, 1.914, 6.31], [4.869, 4.063, 5.66], [8.202, 3.83, 10.84], [4.868, 2.918, 7.994], [9.285, 6.987, 6.306], [3.149, 9.836, 8.863], [5.895, 7.52, 16.25], [9.59, 3.572, 8.632], [6.321, 9.27, 5.372], [9.491, 9.692, 13.442], [9.541, 9.507, 8.214], [1.448, 0.35, 10.604], [3.066, 2.214, 6.072], [2.662, 4.698, 10.038], [0.346, 6.641, 5.914], [5.18, 4.944, 19.546], [8.514, 4.623, 19.614], [10.571, 0.754, 20.043], [3.352, 1.047, 22.23], [3.321, 8.749, 19.726], [8.602, 10.138, 21.751], [4.897, 10.021, 19.726], [6.851, 7.734, 23.764], [10.437, 2.098, 18.684], [6.541, 4.924, 17.748], [0.126, 6.217, 19.987], [6.545, 2.151, 18.507], [10.352, 6.294, 22.241], [3.348, 4.92, 23.714], [8.605, 3.63, 23.337], [5.923, 10.361, 14.853], [5.103, 8.881, 23.335], [8.056, 8.637, 17.145], [1.603, 7.41, 21.948], [5.1, 2.165, 21.944], [5.102, 7.413, 21.946], [3.35, 10.171, 23.698], [6.798, 3.638, 19.993], [7.014, 7.001, 18.052], [10.216, 1.036, 16.96], [9.261, 10.052, 15.013], [5.873, 8.191, 12.631], [7.452, 0.771, 17.246], [10.35, 7.733, 23.764], [3.352, 6.294, 22.241], [3.3, 0.803, 20.154], [1.53, 4.746, 19.687], [4.63, 3.16, 18.776], [10.273, 3.667, 20.001], [6.851, 6.297, 22.238], [3.39, 2.198, 17.512], [10.356, 2.48, 23.757], [1.144, 5.485, 15.089], [8.602, 8.884, 23.336], [2.105, 0.38, 17.892], [8.607, 4.889, 21.758], [1.606, 2.164, 21.939], [1.597, 10.136, 21.75], [6.556, 0.913, 20.054], [6.854, 10.176, 23.707], [5.337, 2.49, 16.295], [5.107, 10.137, 21.752], [10.357, 4.922, 23.715], [1.727, 9.876, 19.659], [3.352, 2.477, 23.764], [6.872, 6.212, 20.03], [4.998, 0.608, 17.965], [5.098, 4.886, 21.758], [5.101, 3.63, 23.339], [6.122, 8.776, 18.709], [6.852, 4.923, 23.709], [0.967, 7.469, 14.678], [6.286, 9.735, 16.861], [9.913, 9.382, 16.8], [3.314, 5.553, 20.128], [8.6, 7.413, 21.947], [10.354, 1.045, 22.231], [6.852, 2.483, 23.76], [1.602, 8.88, 23.335], [6.852, 1.048, 22.232], [3.354, 7.73, 23.767], [10.351, 10.174, 23.706], [8.603, 2.164, 21.944], [4.757, 6.571, 18.238], [1.771, 2.98, 18.602], [1.605, 3.629, 23.337], [1.602, 4.885, 21.756], [3.363, 0.971, 15.746], [8.065, 9.864, 12.785], [8.852, 6.132, 18.226], [1.354, 5.653, 17.774], [8.798, 1.819, 15.642], [10.507, 6.889, 18.212], [8.558, 2.943, 18.325], [2.44, 7.583, 13.334], [0.374, 8.668, 18.59], [4.895, 1.364, 14.968], [1.343, 9.232, 15.663], [10.314, 7.424, 16.437], [5.891, 6.366, 13.765], [2.655, 10.04, 16.423], [3.206, 6.532, 16.094], [7.804, 3.18, 12.634], [6.423, 9.868, 13.202], [5.929, 4.392, 15.479]]}, "run_times": ["melt and quench of 2 cells with the learned potential PET-MAD, 64 runs (162 atoms): 2,296 to 6,358 s each on 4 vCPUs (AMD EPYC, Intel Xeon).", "r²SCAN relaxation, 126 runs (162 atoms): 115 to 1,462 s each on 16 vCPUs (AMD EPYC, Intel Xeon).", "HSE06 single point, 4 runs (162 atoms): 617 to 666 s each on 16 vCPUs (AMD EPYC)."]}